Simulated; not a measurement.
{"formula": "Zr3Ni2RhGa3", "space_group": "P-62m", "property": "Bader charges", "method": {"name": "r²SCAN, with Bader's analysis of the density", "program": "our DFT code", "known_error": "In our tests on over 100 crystals, our DFT code's and VASP's mean charges of an element differed by 0.01 e in the median, and by about 0.3 e at most, in perchlorates, where our DFT code's match a calculation with all the electrons."}, "notes": ["A Bader charge is not an oxidation state: in a salt it's usually smaller, and in an alloy it also counts how the atoms share the space.", "Our own script averages the atoms' charges, and gives any maximum of the density on a bond between two like atoms of a non-metal or metalloid to those atoms.", "Electrons between the atoms, as in an electride, count as an atom's unless the density has a maximum there."], "values": {"mean_charges_e": {"Zr": 1.58, "Ni": -1.29, "Rh": -1.23, "Ga": -0.31}, "mean_basin_volumes_Å3": {"Zr": 14.0, "Ni": 17.4, "Rh": 19.2, "Ga": 16.2}}, "structure": {"cell": {"a": 6.998, "c": 3.407}, "sites": [["Zr", "3f", 0.4006, 0, 0], ["Ni", "2d", "1/3", "2/3", 0.5], ["Rh", "1a", 0, 0, 0], ["Ga", "3g", 0.7258, 0, 0.5]], "relaxed_in": "r²SCAN", "starting_structure": "a calculated one from the Open Quantum Materials Database"}, "ground_state": {"method": "r²SCAN", "program": "our DFT code", "energy_above_hull_meV_per_atom": 20, "magnetic_order": "none"}, "run_times": {"this_property": ["Our DFT code, r²SCAN single point with Bader charges (9 atoms, 735 k-points): 33 s on 4 vCPUs (AMD EPYC)."]}}